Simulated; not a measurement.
{"formula": "CoMo2S4", "space_group": "C2/c", "property": "altermagnetism and spin splitting", "method": {"name": "r²SCAN", "program": "dft", "known_error": "Its classing of a given order agreed with a second analysis for all 137 antiferromagnets in our tests, so it is as sure as the calculated order and structure."}, "notes": ["The remaining notes are on the crystal's structure and ground state.", "A measured crystal that otherwise matches it is reported with a distortion to a lower symmetry, which the calculated one lacks.", "r²SCAN's large moments can open a gap in a chalcogenide or pnictide of Fe, Co or Ni that is really a metal, as FeSe is, though a real gap may also be over twice as wide.", "r²SCAN can choose the wrong magnetic order, or give one to a crystal that really has none.", "r²SCAN puts the magnetic metals Cr, Fe and Co too low in energy beside many of their compounds, so this crystal's energy above the hull may be too high."], "values": {"is_altermagnet": false, "largest_spin_moment_within_a_sphere_μB": 2.14, "best_other_order_less_best_altermagnet_meV_per_magnetic_atom": -3.7}, "measured": ["Measured on Co(MoS2)2 (Cc): ordered moment 2.14 μB (for Co, at a low temperature, by neutron diffraction, on a powder)."], "structure": {"cell": {"a": 11.877, "b": 6.583, "c": 12.806, "beta": 115.98}, "sites": [["Co", "8f", 0.2395, 0.1257, 0.2466], ["Mo", "8f", 0.0912, 0.1528, 0.9928], ["Mo", "8f", 0.0993, 0.4014, 0.494], ["S", "8f", 0.0189, 0.1279, 0.1363], ["S", "8f", 0.0408, 0.3809, 0.6497], ["S", "8f", 0.2334, 0.131, 0.884], ["S", "8f", 0.2467, 0.38, 0.3935]], "relaxed_in": "r²SCAN", "starting_structure": "a measured one from the Crystallography Open Database"}, "ground_state": {"method": "r²SCAN", "program": "dft", "energy_above_hull_meV_per_atom": 75, "magnetic_order": "antiferromagnetic"}, "notes_on_the_results": {"notes": ["In the calculated order, spins are opposed in all of the Co–Co pairs at 3.30 Å. The real crystal's pattern can be another.", "It isn't an altermagnet, since an inversion takes one spin's atoms to the other's, which makes the two spins' bands the same at every k-point. Of the orders that were searched, the best altermagnet lies 3.7 meV per Co higher. That compares the best order of each sort on the structure and k-points of the search's rougher runs, and so leaves out what each gains by relaxing. The two oppose about the same shares of the near pairs of spins, so a list of orders by those shares may show them as one.", "The remaining notes are on the crystal's structure and ground state.", "The crystal's relaxation began in space group Cc with 28 atoms in the primitive cell, and ended within 0.03 Å of the higher symmetry of space group C2/c."]}}